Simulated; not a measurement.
{"fragment": "SiH3", "formula": "SiH3", "covered_by": "CO*, 4 in the cell, or 3.6 a nm²", "face": "CoSi₂(111)", "about": "Part of a network of reactions for the thermal atomic layer deposition of CoSi2 on itself. The slab was cut from the crystal at rev-vdW-DF2's lattice (a = 5.349 Å), and is 10.7 Å thick, with its lowest 50% of atoms held and Si outermost. In rev-vdW-DF2 it had the lowest surface energy of 18 endings of 9 low-index faces that aren't polar, each in its smallest cell, at chemical potentials midway between those of the film's equilibria with its two neighbouring solids. In rev-vdW-DF2's tests of this slab with Cl, CO and an adatom, a finer k-mesh than the energies' moved an energy of adsorption by up to 0.02 eV (1.6%), a wider cell (where the site was the same) by 0.01 eV (1.2%), and more held layers by 0.09 eV (7.5%), where the percentages are of those energies' mean size.", "method": "Plane-wave PAW DFT in our DFT code. rev-vdW-DF2 made the structures and vibrations, from starts that learned potentials proposed, and r²SCAN+rVV10, optB88-vdW and RPBE are single points on those structures. optB88-vdW is close kin to rev-vdW-DF2, so their agreement shows little. RPBE has no dispersion, so it binds large fragments too weakly, to the slab and to each other. A star marks what is adsorbed. Energies are electronic, with no zero-point energy unless they say so. PET-MAD ran with D3 dispersion. The slab is Co36Si72, with its lowest 54 atoms held, in a cell of 1.12 nm² by 27.5 Å, with a dipole correction. Its k-mesh is 2×2 shifted for structures and 3×3 shifted for energies, which are extrapolated from a Gaussian smearing of 0.2 eV. Each energy had a search for lower electronic states. rev-vdW-DF2's also tested for a magnet, and the other methods have spin only where it found one. In a bond or a structure the slab's atoms are marked (s) and the layer's (l), and z is from the slab's highest atom under the layer alone. Atoms count as bonded within 1.22 times the sum of their covalent radii plus 0.1 Å, and hollows of different stacking aren't told apart. Wavenumbers are with the slab held still, so by the reduced mass the stretch of a bond to one of its atoms is too low, by up to about half where that atom is much the lighter. The layer is held still too, so the stretch of a heavy atom's bond to one of its light atoms can be several times too low. The layer's copies are spectators, and whatever the equation names is added to them. Every structure has that same count, which stay whole on the slab but are arranged anew, and its energy is taken against the layer alone, as its own search arranged it, which needn't be the lowest way. What is added can squeeze the spectators into the rest of a small cell, which can cost more than on a wide face at this coverage. Only a metal atom that is added, bare or in a complex, may bond to spectators, and not if one of its ligands is their like. Any other bond to one counts as another species, and so as another step. Whether such a layer would form, or last at a process's temperature, isn't tested here.", "the_layer_alone_in_rev-vdW-DF2": {"copies_by_their_bonds": {"C to 1 Co": 4}}, "known_errors": ["Against 9 binding energies of H, O and small molecules on Ru, Rh and Ir, derived from measurements, the mean absolute error was 0.33 eV (29% of the mean size) in rev-vdW-DF2, 0.49 (43%) in r²SCAN+rVV10, 0.33 (29%) in optB88-vdW and 0.29 (25%) in RPBE. In rev-vdW-DF2, all of them were too strong. RPBE's error is mostly that of NH₃ and two alkanes, which it binds too weakly or not at all. In rev-vdW-DF2, 7 differences between them of over 0.2 eV (0.61 on average) were 25% off, and 100% had the right sign. So rev-vdW-DF2 missed our pass mark (0.2 eV and 25%, with differences under 50% off and 85% right in sign). Trends between faces are barely tested. No measured case had a halogen, a precursor or a large ligand, or was on Mo or a compound.", "That check is of clean faces. Among spectators only two values were checked, water's binding among O on Ru and CO's barrier to burning among O on Rh (with 0.44 of a layer, against the measured 0.5), and the mean absolute error was 0.18 eV (20% of the mean size) in rev-vdW-DF2, 0.33 (37%) in r²SCAN+rVV10, 0.18 (21%) in optB88-vdW and 0.27 (30%) in RPBE. These are too few for a pass.", "A lower arrangement may exist. A fragment that is no step's reactant has seldom had such a start.", "Of 161 random states and tops on covered faces, a search twice as long from another seed found one lower by over 0.1 eV for 29 (18%), by 1.12 eV at most, and only a higher one for 25. It found one for 1 of the 2 that had none.", "In 14 random cases with no spin in the narrower cells, VASP's r²SCAN+rVV10 gave the saddles' heights over their two ends within 0.008 eV of this program's on average (1.0% of their mean size), and 0.04 eV at worst."], "search": "The learned potential PET-MAD relaxed 65 starts, and then 32 changes to the lowest. Some were set aside, as it bonded to a spectator (3 starts); it broke up (2 starts). Another learned potential relaxed the lowest again. DFT relaxed 5 of the proposed structures.", "reaction": "SiH4(g) → SiH3* + 0.5 H2(g)", "its_energy_eV": {"covered": {"rev-vdW-DF2": -0.58, "r²SCAN+rVV10": -0.72, "optB88-vdW": -0.52, "RPBE": -0.05, "range": "0.67 eV, 143% of their mean size (0.20 eV without RPBE)", "signs": "agree"}, "clean": {"rev-vdW-DF2": -0.88, "r²SCAN+rVV10": -1.02, "optB88-vdW": -0.81, "RPBE": -0.46}}, "rise_from_the_clean_face_eV": {"rev-vdW-DF2": 0.3, "r²SCAN+rVV10": 0.29, "optB88-vdW": 0.29, "RPBE": 0.41, "range": "0.12 eV, 37% of their mean size (0.01 eV without RPBE)", "signs": "agree"}, "in_rev-vdW-DF2": {"bonded": "Si to 1 Co and 3 Si", "bonded_on_the_clean_face": "Si to 1 Co and 3 Si", "bonds_to_the_slab_Å": {"Si1–Co(s)": [2.37], "Si1–Si(s)": [2.9, 2.9, 2.9]}, "own_bonds_Å": {"Si1–H2": 1.5, "Si1–H3": 1.5, "Si1–H4": 1.5}, "bader_charge_e": 0.08, "bader_charges_e": {"Si1": 1.98, "H2": -0.63, "H3": -0.63, "H4": -0.63}, "work_function_eV": {"the_layer_alone": 5.38, "with_it": 5.36}, "wavenumbers_cm-1": "107 108 187 251 508 509 864 906 906 2094 2095 2096", "to_the_nearest_spectators_Å": ["Si1–C(l) 3.93", "Si1–C(l) 3.93", "Si1–C(l) 3.94"], "structure_Å": "Si1 0.00 0.00 1.87; H2 -1.19 0.71 2.46; H3 -0.02 -1.38 2.46; H4 1.21 0.67 2.46; Co(s) 0.00 0.00 -0.50; Si(s) 1.86 -1.16 -0.03; Si(s) 0.07 2.18 -0.03; Si(s) -1.93 -1.03 -0.03; C(l) 3.91 -0.06 1.46; C(l) -2.02 -3.35 1.46; C(l) -1.92 3.42 1.46"}, "run_times": ["a search for a fragment's layers with the learned potential PET-MAD (144 atoms): 5,457 s on 16 vCPUs (AMD EPYC).", "anneals by molecular dynamics, and relaxations with a learned potential, and not DFT (116 atoms): 148 s on one shared H100.", "relaxations with a learned potential, and not DFT, 2 runs (116 to 120 atoms): 1 to 2 s each on one shared H100.", "rev-vdW-DF2 relaxation of a slab in our DFT code, 9 runs (116 to 120 atoms): 87 to 254 s each on 16 vCPUs (AMD EPYC, Intel Xeon).", "rev-vdW-DF2 single point on a slab in our DFT code, with a search for lower electronic states, 4 runs (116 to 120 atoms): 50 to 1,300 s each on 16 vCPUs (AMD EPYC, Intel Xeon).", "a search for a fragment's poses with the learned potential PET-MAD (112 atoms): 201 s on 16 vCPUs (AMD EPYC).", "a search for a fragment's poses among spectators with the learned potential PET-MAD (120 atoms): 629 s on 16 vCPUs (Intel Xeon).", "r²SCAN+rVV10 single point on a slab in our DFT code, with a search for lower electronic states, 2 runs (116 to 120 atoms): 226 to 263 s each on 16 vCPUs (AMD EPYC, Intel Xeon).", "optB88-vdW single point on a slab in our DFT code, with a search for lower electronic states, 2 runs (116 to 120 atoms): 78 to 220 s each on 16 vCPUs (AMD EPYC, Intel Xeon).", "RPBE single point on a slab in our DFT code, with a search for lower electronic states, 2 runs (116 to 120 atoms): 46 to 49 s each on 16 vCPUs (AMD EPYC).", "rev-vdW-DF2 force constants of an adsorbate by finite differences in our DFT code (120 atoms): 591 s on 16 vCPUs (AMD EPYC)."]}